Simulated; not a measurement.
{"film": "amorphous InGaZnO₄", "defect": "one added H", "method": "Plane-wave PAW DFT in VASP 6.6.1, with the potentials In_d, Ga_d_GW, Zn, O and H, at 450 eV, in a periodic amorphous cell of about 72 metal atoms, made self-consistent at the one k-point (¼, ¼, ¼). Each run begins with a rough one in PBEsol, which in a charged cell gives a BRMIX warning, as it starts from neutral atoms. Every run is a single point at a structure that r²SCAN relaxed in our DFT code, in a cell that a learned potential had quenched. A defect's structure is a minimum from a search about one site. It needn't be the lowest there, nor its charge the stable one. The cell has one defect for about 100 O, and a uniform background cancels any charge. Its O are matched to the perfect film's by the least movement, which also names any vacant site, and a distance from the defect is from the nearest of that site and its H. r²SCAN and LAK are meta-GGAs, and HSE06 is a screened hybrid. A shift is a core electron's binding energy, as XPS sees it, less its element's mean in the perfect cell. An initial-state shift has no hole, and is that of the depth of r²SCAN's 1s level, for the metals too. A shift with the hole comes from the cost in total energy of taking an electron from one atom's O 1s, In 3d, Ga 2p or Zn 2p shell and out of the cell, while the valence electrons relax, without spin, and the atoms and the other core electrons are held. That cost less the 1s level's depth is set against its mean over eight O, or two atoms of that metal, drawn at random from the perfect cell, and the difference is added to the initial-state shift. A defect's cell is aligned with the perfect one on the levels of the half of the atoms that lie furthest from the defect. The atoms described are any hydroxyl's O, the nearest metal to any H on metal and, where electrons are trapped, the nearby metal or pair of metals whose spheres gain most s electrons in r²SCAN. Beside an H, those must also match the metals that hold the electrons in our DFT code. If that leaves no O or no metal, the most changed one is added, which is that within 4 Å whose 1s level the defect moves most, up or down. In, Ga and Zn count as bonded to O within 2.65, 2.35 and 2.5 Å, and to H within 2.45, 2.2 and 2.25, and H to O within 1.3.", "film's_making": "The film is modelled by 8 cubic, periodic and stoichiometric cells of 168 atoms, with no surface and no hydrogen of their own. A learned potential cooled each from a melt, at 10 K/ps from 1,900 to 700 K, at no pressure. r²SCAN relaxed the cells to zero pressure, though a cube keeps a shear stress of about 1 GPa, and aged them: it put a vacancy (neutral, and +2) or a proton at each O, or a hydride beside each metal atom, relaxed, undid that and relaxed again, and kept any form that was over 0.04 eV lower with no O–O or metal–metal bond. A wider search can still find lower ones. A sputtered or ALD film isn't made so, and its structure may differ.", "known_errors": "An initial-state shift can have the wrong sign beside a defect: in our first 450 or so defects, r²SCAN's hole added 0.4 to 1.0 eV at a hydroxyl, and took 0.3 to 1.0 eV from a metal with trapped electrons, 0.2 ± 0.1 from a hydride's metal and 0.1 ± 0.2 from an O beside a vacancy. Beside a charged defect that was alone, with no free carriers, the shifts would be roughly 0.2 eV higher for each positive charge and lower for each negative one, which can be 100% of them, and that isn't added. The few drawn atoms leave the zero of the shifts with a hole unsure by about 0.04 eV, or 8% of a shift of 0.5 eV. In five defects' cells, a cutoff of 600 eV or four k-points moved r²SCAN's shifts by at most 0.01 eV, or 2% of their mean size. Between gases, such shifts were within about 5% of those of PySCF with all electrons, though each metal had only two or three gases. No larger cell was tried, and no second code has repeated a film.", "lab_check": "Against hydroxyls' measured O 1s shifts in eight crystalline hydroxides and oxyhydroxides, r²SCAN's were 14% (0.16 eV) off on average, mostly too small, which passes our bar of 25%. LAK's and HSE06's were 12% off. In amorphous InGaZnO₄, ZnGa₂O₄ and ZnAl₂O₄, seven separations of O 1s from a metal's line, less the same in that metal's own oxide, were 92% (0.23 eV) off in r²SCAN, which misses that bar, though the sources themselves scatter by 0.1 to 0.3 eV. The shifts of metal–metal bonds in GaSe and InSe had the right sign and were 33% too small, but are too few for a test. No shift at a vacancy or a hydride was checked.", "series": "XPS shifts: added H atoms in amorphous InGaZnO₄", "cell": {"name": "cell 5, site 152", "atoms_with_no_defect": "In24 Ga24 Zn24 O96", "side_Å": 12.84, "film's_density_g/cm³": 5.84}, "charge": "+1", "hydrogen_is": "a hydroxyl", "atoms_within_4_Å_of_the_defect_or_described_below,_by_their_numbers_in_this_cell,_xyz_in_Å": "H 168: 0.00 0.00 0.00; O 86: 0.02 -0.60 -0.78; O 149: 0.96 0.63 1.44; Zn 71: 2.00 -0.98 0.31; O 152: -1.56 1.63 -0.24; Ga 39: -1.47 -1.75 -0.43; In 6: -0.56 1.08 -2.09; O 146: -1.99 -0.83 1.12; In 11: -0.33 -0.77 2.47; Zn 63: -0.55 2.27 1.39; O 79: 0.94 -2.16 1.52; Ga 24: -3.19 0.78 0.24; O 139: -1.20 1.21 3.02; O 80: 2.83 -1.61 -1.35; O 155: -3.01 -1.36 -1.38; O 114: -1.15 -0.64 -3.40; O 84: 1.18 0.89 -3.34; O 140: -1.13 -3.50 -0.25; Ga 35: 2.12 1.15 2.81; Zn 69: 2.60 -0.30 -2.75; O 122: 0.43 3.15 -2.11; O 82: 3.20 2.04 -0.90", "about_this_form": ["A wider search in r²SCAN has since found a lower form at this site and charge."], "atoms": [{"line": "O 1s of atom 86", "is": "a hydroxyl's O", "neighbours_(and_how_many_O_each_metal_has)": "Ga at 1.92 Å (4 O), In at 2.21 Å (6 O), Zn at 2.29 Å (5 O); H at 0.982 Å", "from_the_defect_Å": 0.98, "in_the_perfect_film": "Ga at 1.82 Å (4 O), Zn at 2.02 Å (5 O), In at 2.10 Å (6 O)", "moved_from_there_Å": 0.19, "initial-state_shift_in_r²SCAN_eV": 1.36, "of_which_the_change_from_the_perfect_film_eV": 1.72, "shift_with_the_hole_eV": {"r²SCAN": 1.94, "LAK": 2.06, "HSE06": 1.99}}, {"line": "Ga 2p of atom 39", "is": "the most changed metal within 4 Å", "neighbours": "O at 1.79, 1.85, 1.88 and 1.92 Å; nearest metal Ga at 3.09 Å", "from_the_defect_Å": 2.33, "in_the_perfect_film": "O at 1.81, 1.82, 1.89 and 1.92 Å; nearest metal Ga at 3.10 Å", "moved_from_there_Å": 0.12, "initial-state_shift_in_r²SCAN_eV": 0.57, "of_which_the_change_from_the_perfect_film_eV": 0.53, "shift_with_the_hole_eV": {"r²SCAN": 0.63, "LAK": 0.64, "HSE06": 0.66}}], "other_atoms_within_4_Å": {"columns": "the atom (and its neighbours), its distance from the defect in Å, its initial-state shift in r²SCAN, and the change in that from the perfect film, in eV", "rows": ["O 149 (InGaZn2) 1.84 0.16 0.21", "Zn 71 (5 O) 2.25 0.42 0.45", "O 152 (InGaZn) 2.27 -0.10 0.12", "In 6 (6 O) 2.42 0.04 0.26", "O 146 (In2Ga2) 2.43 0.68 0.06", "In 11 (5 O) 2.61 0.28 0.17", "Zn 63 (5 O) 2.72 0.12 0.09", "O 79 (InGaZn) 2.80 -0.01 0.17", "Ga 24 (5 O) 3.29 0.50 0.07", "O 139 (In2GaZn) 3.47 -0.03 0.07", "O 80 (InZn3) 3.52 0.07 0.16", "O 155 (InGa2) 3.58 0.44 0.19", "O 114 (In2Ga) 3.65 -0.34 0.24", "O 84 (In3Zn) 3.66 0.18 0.09", "O 140 (InGaZn) 3.69 0.24 0.20", "Ga 35 (4 O) 3.71 -0.18 0.11", "Zn 69 (4 O) 3.80 0.14 0.06", "O 122 (In3Ga) 3.82 0.10 0.11", "O 82 (InGaZn) 3.90 0.04 0.03"]}, "initial-state_shifts_in_r²SCAN_of_the_cell's_95_O_other_than_a_hydroxyl's": {"mean_change_from_the_perfect_film_of_the_12_within_4_Å_eV": 0.14, "greatest_eV": {"here": 0.73, "at_the_same_sites_in_the_perfect_film": 0.68}, "number_over_+0.8_eV": {"here": 0, "at_the_same_sites_in_the_perfect_film": 0}}, "rough_addition_to_the_shifts_beside_the_defect_if_it_were_alone,_with_no_background_or_free_carriers,_as_a_point_charge_in_the_film's_calculated_static_permittivity_eV": 0.2, "mean_seconds_for_one_hole_on_16_vCPUs,_with_the_last_two_starting_from_r²SCAN's_orbitals": {"the start in PBEsol": 239, "r²SCAN": 362, "LAK": 419, "HSE06": 1995}, "run_times": ["r²SCAN ground state, with core levels and field gradients, in VASP, 2 runs (168 to 169 atoms): 502 to 658 s each on 16 vCPUs (AMD EPYC, Intel Xeon).", "single points with a core hole in r²SCAN, then LAK, then HSE06, in VASP, 2 runs (169 atoms): 2,552 to 3,483 s each on 16 vCPUs (AMD EPYC, Intel Xeon).", "LAK ground state, with core levels and field gradients, in VASP (169 atoms): 1,031 s on 16 vCPUs (Intel Xeon).", "HSE06 ground state, with core levels and field gradients, in VASP (169 atoms): 4,100 s on 16 vCPUs (Intel Xeon)."]}